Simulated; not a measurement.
{"formula": "Ti2FePdPt2Al2", "space_group": "P-4m2", "property": "magnetic moments under pressure", "method": {"name": "r²SCAN, from cells of slightly less and more volume with the shape and atoms relaxed, at 0 K", "program": "dft", "known_error": "In our tests of r²SCAN on three strongly magnetic metals, the net moment's fall with pressure was within 12% of the measured one in two of them, but three times too small in YFe₂, and in 29 crystals whose d ln m/d ln V was 1 or more, another meta-GGA found no magnetic order in half, and typically differed by a factor of two in the rest."}, "notes": ["The values leave out spin–orbit coupling.", "The remaining notes are on the crystal's structure and ground state.", "r²SCAN can give a metal moments that are too large, or that the real one lacks, and can choose the wrong order."], "structure": {"cell": {"a": 4.324, "c": 6.205}, "sites": [["Ti", "2g", 0, 0.5, 0.2402], ["Fe", "1a", 0, 0, 0], ["Pd", "1c", 0.5, 0.5, 0.5], ["Pt", "1b", 0.5, 0.5, 0], ["Pt", "1d", 0, 0, 0.5], ["Al", "2g", 0, 0.5, 0.7531]], "relaxed_in": "r²SCAN", "starting_structure": "a calculated one from the Open Quantum Materials Database"}, "values": {"log_moment_slope_with_log_volume": 1.48, "hydrostatic_bulk_modulus_GPa": 185}, "ground_state": {"method": "r²SCAN", "program": "dft", "energy_above_hull_meV_per_atom": 0, "magnetic_order": "antiferromagnetic"}, "notes_on_the_results": {"notes": ["With 2% less and more volume (steps of 0.02 in ln V), and the shape and atoms relaxed, in the same magnetic order, the pressure changes by +3.88 and −3.53 GPa, which is a bulk modulus of 185 GPa. Each 1% of volume changes a by 0.34% and c by 0.32%.", "The integral of the spin density's size, which is 0.36 μB per atom, changes by −2.93% when squeezed and by +2.99% when stretched, so d ln m/d ln V is 1.48."]}, "run_times": {"this_property": ["r²SCAN relaxation in a fixed cell, 7 runs (16 atoms, 360 k-points, spin-polarised): from 32 s (1 step) to 68 s (3 steps) on 16 vCPUs (AMD EPYC), summing to 5.3 min."]}}